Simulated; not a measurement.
{"formula": "Fe2Pd9Au", "space_group": "P4/mmm", "property": "Mössbauer parameters", "of": {"nucleus": "197Au"}, "method": {"name": "r²SCAN", "program": "dft", "known_error": "Those of linear gold(I) were 11 to 38% too small, and those of square-planar gold(III) up to 1.9 mm/s off, most of all where the measured one is near zero. These runs use the DFT code's usual PAW data, as the ground state did."}, "notes": ["The hyperfine field rests on the calculated magnetic order, leaves out its orbital and dipolar parts, which can be as large, and isn't given as a value. It has hardly been tested at this nucleus, and may be several times off.", "Spin–orbit coupling is left out, which can move the gradients at and beside Au. In our tests it moved some heavy elements' by next to nothing, and Bi's in Bi₂Se₃ by over half.", "The gradients are those of the magnetic state, whose order, uneven filling of the orbitals or slight distortion can give a site a gradient or an asymmetry that the structure's symmetry forbids.", "The remaining notes are on the crystal's structure and ground state.", "r²SCAN puts the magnetic metals Cr, Fe and Co too low in energy beside many of their compounds, so one that has been made can seem unstable, most of all where that element is among its competing phases.", "r²SCAN can give a metal moments that are too large, or that the real one lacks, and can choose the wrong order."], "structure": {"cell": {"a": 3.905, "c": 11.625}, "sites": [["Fe", "2g", 0, 0, 0.3328], ["Pd", "1c", 0.5, 0.5, 0], ["Pd", "2e", 0, 0.5, 0.5], ["Pd", "2h", 0.5, 0.5, 0.3382], ["Pd", "4i", 0, 0.5, 0.1772], ["Au", "1a", 0, 0, 0]], "relaxed_in": "r²SCAN", "starting_structure": "a calculated one from the Alexandria database"}, "values": {"sites": {"Au": {"isomer_shift_mm_per_s": null, "quadrupole_splitting_mm_per_s": 0.34, "Vzz_1e21_V_per_m2": 3.18, "asymmetry": 0, "Vzz_axis": "along c", "contact_hyperfine_field_T": null}}}, "ground_state": {"method": "r²SCAN", "program": "dft", "energy_above_hull_meV_per_atom": 5, "magnetic_order": "ferromagnetic"}, "notes_on_the_results": {"notes": ["The parameters are for atoms at rest. Velocities are for the γ ray of 77.3 keV. The splitting has the sign of eQVzz, for the ground level's tabulated quadrupole moment Q of +547 mb (Stone, IAEA, INDC(NDS)-0833, 2021).", "At Au the isomer shift comes out as +1.58 mm/s.", "At Au, a coarser mesh of k-points changes the quadrupole splitting by 0.04 mm/s.", "At Au the calculation gives a contact hyperfine field of −78.0 T, counted as positive along the crystal's net spin moment.", "By Löwdin's projections in the DFT code, Au's d orbitals hold 9.70 electrons, and dxy + dx²−y² − (dxz + dyz)/2 − dz² is 0.00, with z along the axis of Vzz. These counts move charge from anions to cations, so they compare only between sites with like neighbours, and to about 0.03 electron. A positive imbalance makes Vzz more positive, but uneven p orbitals, which aren't counted, often outweigh it.", "The isomer shift is against a source in Pt, from the density at the nucleus by a straight line that is fitted to the measured shifts of 12 sites. It misses those by nearly a fifth of their range, so the shift isn't given as a value."]}, "run_times": {"this_property": ["r²SCAN single point with electric field gradients (12 atoms, 1,024 k-points, spin-polarised): 99 s on 16 vCPUs (Intel Xeon).", "r²SCAN single point with electric field gradients on a coarser k-mesh as a check (12 atoms, 486 k-points, spin-polarised): 85 s on 4 vCPUs (Intel Xeon).", "r²SCAN single point (12 atoms, 648 k-points, spin-polarised): 41 s on 16 vCPUs (AMD EPYC).", "Together these used 43 vCPU-minutes."]}}